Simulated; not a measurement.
{"formula": "Cs3Bi2Br9", "space_group": "P-3m1", "property": "Seebeck coefficient against doping and temperature", "of": {"carriers": "electrons"}, "method": {"name": "Boltzmann equation at a constant relaxation time, on HSE06's bands with spin–orbit coupling, as our own script fitted them to its levels and r²SCAN's", "program": "The DFT code and BoltzTraP2 26.3.1", "known_error": "In our only tests with gaps over 1 eV in r²SCAN, on three oxides and TiCoSb, whose gaps reach 2.2 eV, it fell short of all 14 measured coefficients, typically by a third. Our checks add no k-points between the lines that a note describes, so a value can occasionally be off by several times what they show, above all where many bands cross near an edge, as in a supercell."}, "notes": ["Each mass is that of one parabolic band with as many electrons and the same conductivity or Seebeck coefficient.", "The values without an axis are for grains of all orientations side by side.", "While one sign of carrier conducts, the coefficient depends on how the relaxation time changes with energy, and not on its length. The second set of values has scattering in proportion to the density of states, which in doped crystals missed measurements by more, nearly always falling short, and sometimes had the wrong sign.", "The highest power factor is sought among the dopings of 10¹⁷ to 10²¹ per cm³ that give the coefficient the carriers' own sign, and leave the Fermi level within 0.5 eV of the gap.", "Doping only moves the Fermi level in the static crystal's bands, which is crude at 10²¹ per cm³. Phonon drag and polarons are left out, and whether the crystal can be so doped or so heated isn't calculated.", "The remaining notes are on the crystal's structure and ground state.", "Without spin–orbit coupling, the gap in r²SCAN+rVV10 of a compound of Pb, Bi or Po can be far wider than the real one, as it is in PbTe and Bi₂Te₃.", "With spin–orbit coupling a gap in r²SCAN+rVV10 is usually too narrow, so it needn't be nearer the real one than the gap without."], "values": {"net_doping_per_cm3": [1e+18, 1e+19, 1e+20, 1e+21], "seebeck_coefficient_microvolt_per_K": {"300 K": [-453, -260, -105, -21], "600 K": [-556, -359, -178, -38], "900 K": [-610, -412, -221, -51]}, "seebeck_coefficient_with_scattering_by_density_of_states_microvolt_per_K": {"300 K": [-394, -202, -52, -8], "600 K": [-488, -293, -118, -15], "900 K": [-548, -350, -165, -23]}, "seebeck_coefficient_by_axis_microvolt_per_K": {"a": {"300 K": [-458, -266, -113, -22], "600 K": [-565, -369, -186, -41], "900 K": [-618, -421, -229, -54]}, "c": {"300 K": [-438, -244, -79, -6], "600 K": [-521, -324, -139, -11], "900 K": [-569, -371, -180, -20]}}, "conductivity_over_relaxation_time_1e18_per_ohm_m_s": {"300 K": [0.036, 0.35, 3.1, 19], "600 K": [0.03, 0.3, 2.8, 19], "900 K": [0.026, 0.26, 2.5, 17]}, "conductivity_over_relaxation_time_by_axis_1e18_per_ohm_m_s": {"a": {"300 K": [0.039, 0.39, 3.6, 26], "600 K": [0.036, 0.36, 3.4, 25], "900 K": [0.033, 0.32, 3.1, 23]}, "c": {"300 K": [0.028, 0.27, 2.0, 5.7], "600 K": [0.02, 0.19, 1.6, 5.4], "900 K": [0.014, 0.14, 1.2, 4.9]}}, "fermi_level_above_the_conduction_band_bottom_eV": {"300 K": [-0.07, -0.01, 0.09, 0.36], "600 K": [-0.2, -0.08, 0.06, 0.35], "900 K": [-0.36, -0.18, 0.01, 0.34]}, "conductivity_mass_in_electron_masses": {"300 K": [0.79, 0.8, 0.91, 1.4], "600 K": [0.93, 0.94, 1.0, 1.5], "900 K": [1.1, 1.1, 1.1, 1.7]}, "seebeck_mass_in_electron_masses": {"300 K": [0.73, 0.74, 0.83, 0.69], "600 K": [0.81, 0.81, 0.85, 0.64], "900 K": [0.82, 0.82, 0.82, 0.57]}, "highest_power_factor_over_relaxation_time_1e10_W_per_m_K2_s": {"300 K": 3.4, "600 K": 9.1, "900 K": 13}, "doping_at_that_power_factor_per_cm3": {"300 K": 8e+19, "600 K": 2e+20, "900 K": 2e+20}, "seebeck_coefficient_at_that_power_factor_microvolt_per_K": {"300 K": -115, "600 K": -146, "900 K": -168}, "gap_of_these_bands_eV": 2.24}, "structure": {"cell": {"a": 7.896, "c": 9.798}, "sites": [["Cs", "1a", 0, 0, 0], ["Cs", "2d", "1/3", "2/3", 0.336], ["Bi", "2d", "1/3", "2/3", 0.8068], ["Br", "3e", 0.5, 0, 0], ["Br", "6i", 0.1638, 0.8362, 0.6593]], "relaxed_in": "r²SCAN+rVV10", "starting_structure": "a measured one from the Crystallography Open Database"}, "ground_state": {"method": "r²SCAN+rVV10", "program": "dft", "energy_above_hull_meV_per_atom": 0, "magnetic_order": "none"}, "notes_on_the_results": {"notes": ["The bands are r²SCAN's, corrected by a fit to HSE06's own levels at 33 k-points. Near the edges the fit misses a point that is left out of it by about 2 meV, on average.", "The bands have a gap of 2.24 eV, against a gap of 1.92 eV in r²SCAN with spin–orbit coupling.", "Within 0.3 eV of their bottom, the conduction bands have minima at A (one valley). Valleys with a barrier of under 15 meV between them count as one. Where two bands cross, the interpolation can make the crossing look like a valley.", "The sums count the calculated bands' states within 1.2 eV of the band edges, with BoltzTraP2's limit on the Fermi function's argument (fd._FD_XMAX) set to 60. For the second set, our script finds the mean squared velocity at each energy in bins of 0.005 meV, on up to eight randomly shifted k-meshes.", "BoltzTraP2 interpolated the bands from 230 k-points that symmetry leaves distinct, and misses further points near the edges by about 1 meV. The crystal's lattice planes lie up to 9.8 Å apart, so each k-point near a band edge was put on a line of 16 across the zone, at right angles to those planes. As a check, the sums were repeated with lines of half as many, and with a Fourier series that is smoother from one line to the next, each time with other random shifts. That changes the given tables of Seebeck coefficients and conductivities by 1% or less, with a coefficient's size taken as at least 86 μV/K and at most 500."]}, "run_times": {"this_property": ["r²SCAN single point, 2 runs (14 atoms): 8 s (18 k-points) and 23 s (100 k-points) on 4 vCPUs (AMD EPYC).", "r²SCAN single point with band energies (14 atoms, 18 k-points, bands at 45 k-points): 11 s on 16 vCPUs (AMD EPYC).", "r²SCAN single point with band energies (14 atoms, 18 k-points, bands at 15 k-points): 18 s on 4 vCPUs (AMD EPYC).", "r²SCAN+SOC single point with band energies, 4 runs (14 atoms, 18 k-points): from 13 s (bands at 3 k-points) to 74 s (bands at 80 k-points) on 16 vCPUs (Intel Xeon), summing to 2.4 min.", "Gaussian-process model of a hybrid's correction to the bands, 3 runs: 1 s each on 4 vCPUs (AMD EPYC), summing to 3 s.", "HSE06+SOC single point with band energies, 2 runs (14 atoms, 9 k-points, light settings): 87 s (bands at 12 k-points) and 5.3 min (bands at 18 k-points) on 32 vCPUs.", "r²SCAN+SOC single point with band energies, 2 runs (14 atoms, 18 k-points): 44 s (bands at 79 k-points) and 2.0 min (bands at 78 k-points) on 16 vCPUs (Intel Xeon).", "BoltzTraP2, band interpolation and Boltzmann transport, 3 runs (14 atoms, 9 bands): from 10 s to 13 s (both of those: 230 irreducible k-points) on 4 vCPUs (AMD EPYC), summing to 34 s.", "BoltzTraP2, band interpolation and search for valleys (14 atoms, 9 bands, 79 irreducible k-points): 3 s on 4 vCPUs (AMD EPYC).", "Together these used 5.1 vCPU-hours."]}}